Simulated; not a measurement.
{"formula": "Sr3Cr2O8", "space_group": "R-3m", "property": "relaxed structure and ground state", "method": {"name": "r²SCAN", "program": "dft", "in_general": "The crystal is relaxed with density functional theory in a plane-wave PAW code, using r²SCAN, a meta-GGA functional, with spin. DFT starts from a learned potential's guess (PET-MAD or PET-OMat) where that lies near the starting structure, and from the starting structure too where the guess goes far. A few collinear magnetic orders are tried wherever a moment survives, and the relaxation keeps the starting symmetry unless such an order lowers it. All this is at 0 K, for perfectly ordered crystals, without zero-point energy, spin–orbit coupling, a Hubbard U or long-range dispersion forces.", "caveats": ["The ground state's runs didn't search the filling of the open d or f shell, so a state of lower energy, perhaps with a gap, may have been missed."]}, "caution": "Some of these results are doubtful; see the notes after them.", "values": {"volume_Å3_per_atom": 13.84, "density_g_per_cm3": 4.57, "formation_energy_eV_per_atom": -2.707, "cohesive_energy_eV_per_atom": 5.41, "band_gap_eV": 0.0, "magnetic_order": "ferromagnetic", "net_spin_moment_μB_per_formula_unit": 2.0, "largest_atomic_spin_moment_μB": 0.75}, "structure": {"cell": {"a": 5.558, "c": 20.175}, "sites": [["Sr", "3a", 0, 0, 0], ["Sr", "6c", 0, 0, 0.2032], ["Cr", "6c", 0, 0, 0.406], ["O", "6c", 0, 0, 0.323], ["O", "18h", 0.1675, 0.8325, 0.1016]], "relaxed_in": "r²SCAN", "starting_structure": "a measured one from the Crystallography Open Database", "before_relaxation": {"space_group": "R-3m", "cell": {"a": 5.562, "c": 20.221}, "sites": [["Sr", "3a", 0, 0, 0], ["Sr", "6c", 0, 0, 0.203], ["Cr", "6c", 0, 0, 0.405], ["O", "6c", 0, 0, 0.323], ["O", "18h", 0.164, 0.836, 0.103]]}}, "measured": ["Measured at an unlisted temperature: a = 5.562 Å and c = 20.221 Å (Cuno and Müller-Buschbaum, Zeitschrift für anorganische und allgemeine Chemie, 1989; COD 2002131). The relaxed volume is 0.4% smaller. In the measured cell, the relaxed fractional coordinates put every atom within 0.05 Å of its measured place."], "notes_on_the_results": {"notes": ["Relaxed Sr₃Cr₂O₈: space group R-3m, 13 atoms in the primitive cell, 13.84 Å³ per atom, 4.57 g/cm³", "Neighbours: Sr1 has 12 O (6 at 2.61 and 6 at 3.22 Å) [distorted SrO₁₂ icosahedron]. Sr2 has 10 O (1 at 2.42, 3 at 2.61 and 6 at 2.84 Å). Cr has 4 O (1 at 1.68 and 3 at 1.70 Å) [CrO₄ tetrahedron]. O1 has 1 Cr at 1.68 Å and 4 Sr (1 at 2.42 and 3 at 3.22 Å). O2 has 1 Cr at 1.70 Å and 4 Sr (2 at 2.61 and 2 at 2.84 Å). The shortest Sr–Cr distance is 3.41 Å, Sr–Sr 3.53 Å and Cr–Cr 3.79 Å.", "Formation energy: −2.707 eV per atom, from fcc Sr (space group Fm-3m, ferromagnetic in r²SCAN, unlike the real metal; the moments lower it by about 8 meV per atom), antiferromagnetic bcc Cr (space group Im-3m) and O₂ molecules.", "Magnetism: undecided, since the lowest states are too close to rank with confidence. One has opposed spins and no net moment, and the results here are for another, which is ferromagnetic, with a net moment of 2.00 μB per formula unit (μ₀M = 0.130 T). The moments within atomic spheres, whose radii are about 0.4 of each atom's shortest bond and so grow with it, are Cr 0.75 μB.", "This is the lowest state found from 26 collinear starts. On one structure close to the final one, rougher runs with fewer k-points give the states these energies in meV per Cr, by the share of Cr–Cr pairs that are opposed: parallel, 0; all at 3.79 Å, none at 4.34 Å and none at 4.36 Å, 0.0; all at 3.79 Å, all at 4.34 Å and all at 4.36 Å, +0.5; all at 3.79 Å, half at 4.34 Å and none at 4.36 Å, +2.3. With each relaxed and with the full k-points, the best other state lies within 0.1 meV per Cr of it. The list leaves out further states, from +3.5 up.", "The starting symmetry leaves electrons in a partly filled degenerate level, so strains that split it were tried too, and led to this state.", "Parallel spins gain 21 meV per Cr on leaving the crystal's symmetry, under which the electrons share a degenerate level's orbitals equally. That comes from filling some of those orbitals rather than others, together with the distortion, and mostly from the filling if the atoms hardly move.", "That distortion strains the crystal by up to 0.4% and shifts atoms by up to 0.05 Å, which is averaged out in the structure above.", "Band gap (r²SCAN): none, as the valence and conduction bands overlap, by at least 0.03 eV. The density of states at the Fermi level, averaged over about 0.1 eV, is 0.20 per eV per atom. Its spin polarisation is 100%, in favour of the majority spin. It is a half-metal: the minority spin has a gap of 3.48 eV, with the Fermi level 2.69 eV above the gap's lower edge."]}, "run_times": {"this_calculation": ["r²SCAN single point, 19 runs: from 7 s (13 atoms, 128 k-points, light settings) to 3.1 min (13 atoms, 108 k-points, spin-polarised, light settings) on 4 vCPUs, summing to 10 min.", "r²SCAN single point, 17 runs (spin-polarised): from 8 s (26 atoms, 64 k-points, light settings) to 5.5 min (26 atoms, 392 k-points) on 16 vCPUs, summing to 14 min.", "r²SCAN single point (52 atoms, 64 k-points, spin-polarised, light settings): 2.3 min on 32 vCPUs (Intel Xeon).", "r²SCAN relaxation, 6 runs (spin-polarised): from 93 s (13 atoms, 245 k-points, 6 steps) to 10 min (26 atoms, 120 k-points, 10 steps) on 16 vCPUs, summing to 30 min.", "r²SCAN single point with band energies, 4 runs (13 atoms, 525 k-points, spin-polarised): from 36 s (bands at 48 k-points) to 86 s (bands at 15 k-points) on 16 vCPUs, summing to 4.0 min.", "Together these used 15 vCPU-hours."]}}